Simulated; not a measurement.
{"series": "on hydroxylated monoclinic HfO₂(001), with 7.6 bridging OH per nm²: first a precursor of Al binds at O–H and loses Me as CH₄; and in this step H₂O replaces the grafted group's Me with OH, releasing CH₄", "what_changes": "the rest of the precursor", "about": "These values are gathered from the members' own records, and the series may have further members that aren't given here. A pair of members is compared in the methods that have both. The methods disagree on it if two put it in opposite orders, each by more than any stated margin, and it's otherwise too close to tell if one is within that margin. Signs are counted likewise. A percentage is null where the mean size is within the margin. Agreement between methods doesn't show that they're right.", "quantities": [{"quantity": "the barrier from the lowest earlier minimum on the surface to the saddle, in eV", "methods_and_checks": ["Plane-wave PAW DFT on slabs in VASP 6.6.1, with no zero-point terms. A learned potential proposed the structures, r²SCAN+rVV10 converged them, and any other method is a single point on those. This sort of step missed our check against measurements. Against 4 measured apparent activation energies, of silanes with silica's OH and of water with Al–CH₃, with zero-point terms added, r²SCAN+rVV10 was off by 0.27 eV on average (31% of their mean size), and too low in 2. On the same structures the error was 0.26 eV (30%) in HSE06-D3(BJ), 0.28 eV (33%) in rev-vdW-DF2, 0.48 eV (56%) in RPBE. Of 5 differences over 0.3 eV between those cases, r²SCAN+rVV10 had the right sign in 3, and was off by 0.45 eV (55%) on average. One reference was measured in supercritical CO₂, and one is our slope through two measured rates. No barrier of a metal precursor, or on a nitride, was checked. As a rough test of energies, one molecule's ligand exchanges in r²SCAN+rVV10 released this share of a whole cycle's measured heat, which includes the film's condensation: 72% for Al₂O₃. These checks, and any counts of repeated searches, are from calculations in our DFT code, another code. On our DFT code's structures for 81 cases, VASP's barriers and energies differed from that code's by a mean 0.016 eV in r²SCAN+rVV10 (1.4% of their mean size), by 0.009 eV or less in HSE06-D3(BJ) and RPBE (under 1%), and by 0.031 eV in rev-vdW-DF2 (3%). In the 38 quickest of 64 cases that were repeated whole, r²SCAN+rVV10's values differed by a median 0.013 eV (1%). But three of those searches ended with another path or site, and had values up to fourfold, or 1.5 eV, apart. RPBE has no dispersion term, so can put a state that dispersion binds, as it does a large adsorbed molecule, far too high. The methods' agreement is therefore also counted without it."], "members": [{"member": "AlMe₂(OiPr) monomer", "note": "Its own record lists a doubt. It counts from the gas bound at another site.", "r²SCAN+rVV10": 1.13, "HSE06-D3(BJ)": 1.18, "rev-vdW-DF2": 1.11, "RPBE": 1.13}, {"member": "AlMe₂Cl monomer", "note": "Its own record lists a doubt. It counts from the gas bound at another site.", "r²SCAN+rVV10": 1.06, "HSE06-D3(BJ)": 1.12, "rev-vdW-DF2": 1.05, "RPBE": 1.03}, {"member": "AlMe₃ monomer", "note": "Its own record lists a doubt. It counts from the gas bound at another site.", "r²SCAN+rVV10": 1.14, "HSE06-D3(BJ)": 1.17, "rev-vdW-DF2": 1.08, "RPBE": 1.11}], "agreement": {"margin": 0.03, "all methods but RPBE": {"on_each_member's_sign": {"agree": 3, "disagree": 0}, "on_each_pair's_order": {"agree": 1, "disagree": 0, "too_close_to_tell": 2}}, "all methods": {"on_each_member's_sign": {"agree": 3, "disagree": 0}, "on_each_pair's_order": {"agree": 1, "disagree": 0, "too_close_to_tell": 2}}, "HSE06-D3(BJ) against r²SCAN+rVV10": {"on_each_member's_sign": {"agree": 3, "disagree": 0}, "on_each_pair's_order": {"agree": 2, "disagree": 0, "too_close_to_tell": 1}, "mean_difference": 0.0467, "mean_absolute_difference_as_percent_of_the_mean_size": 4.2, "mean_absolute_difference_in_changes_between_members_as_percent_of_their_mean_size": 37.5}, "rev-vdW-DF2 against r²SCAN+rVV10": {"on_each_member's_sign": {"agree": 3, "disagree": 0}, "on_each_pair's_order": {"agree": 1, "disagree": 0, "too_close_to_tell": 2}, "mean_difference": -0.03, "mean_absolute_difference_as_percent_of_the_mean_size": 2.7, "mean_absolute_difference_in_changes_between_members_as_percent_of_their_mean_size": 62.5}, "RPBE against r²SCAN+rVV10": {"on_each_member's_sign": {"agree": 3, "disagree": 0}, "on_each_pair's_order": {"agree": 2, "disagree": 0, "too_close_to_tell": 1}, "mean_difference": -0.02, "mean_absolute_difference_as_percent_of_the_mean_size": 1.8, "mean_absolute_difference_in_changes_between_members_as_percent_of_their_mean_size": 37.5}}}, {"quantity": "the largest rise on the whole way from the reactants to the products, any desorption included, in eV", "methods_and_checks": ["Plane-wave PAW DFT on slabs in VASP 6.6.1, with no zero-point terms. A learned potential proposed the structures, r²SCAN+rVV10 converged them, and any other method is a single point on those. This sort of step missed our check against measurements. Against 4 measured apparent activation energies, of silanes with silica's OH and of water with Al–CH₃, with zero-point terms added, r²SCAN+rVV10 was off by 0.27 eV on average (31% of their mean size), and too low in 2. On the same structures the error was 0.26 eV (30%) in HSE06-D3(BJ), 0.28 eV (33%) in rev-vdW-DF2, 0.48 eV (56%) in RPBE. Of 5 differences over 0.3 eV between those cases, r²SCAN+rVV10 had the right sign in 3, and was off by 0.45 eV (55%) on average. One reference was measured in supercritical CO₂, and one is our slope through two measured rates. No barrier of a metal precursor, or on a nitride, was checked. As a rough test of energies, one molecule's ligand exchanges in r²SCAN+rVV10 released this share of a whole cycle's measured heat, which includes the film's condensation: 72% for Al₂O₃. These checks, and any counts of repeated searches, are from calculations in our DFT code, another code. On our DFT code's structures for 81 cases, VASP's barriers and energies differed from that code's by a mean 0.016 eV in r²SCAN+rVV10 (1.4% of their mean size), by 0.009 eV or less in HSE06-D3(BJ) and RPBE (under 1%), and by 0.031 eV in rev-vdW-DF2 (3%). In the 38 quickest of 64 cases that were repeated whole, r²SCAN+rVV10's values differed by a median 0.013 eV (1%). But three of those searches ended with another path or site, and had values up to fourfold, or 1.5 eV, apart. RPBE has no dispersion term, so can put a state that dispersion binds, as it does a large adsorbed molecule, far too high. The methods' agreement is therefore also counted without it."], "members": [{"member": "AlMe₂(OiPr) monomer", "note": "Its own record lists a doubt. It counts from the gas bound at another site.", "r²SCAN+rVV10": 1.13, "HSE06-D3(BJ)": 1.18, "rev-vdW-DF2": 1.11, "RPBE": 1.13}, {"member": "AlMe₂Cl monomer", "note": "Its own record lists a doubt. It counts from the gas bound at another site.", "r²SCAN+rVV10": 1.06, "HSE06-D3(BJ)": 1.12, "rev-vdW-DF2": 1.05, "RPBE": 1.03}, {"member": "AlMe₃ monomer", "note": "Its own record lists a doubt. It counts from the gas bound at another site.", "r²SCAN+rVV10": 1.14, "HSE06-D3(BJ)": 1.17, "rev-vdW-DF2": 1.08, "RPBE": 1.11}], "agreement": {"margin": 0.03, "all methods but RPBE": {"on_each_member's_sign": {"agree": 3, "disagree": 0}, "on_each_pair's_order": {"agree": 1, "disagree": 0, "too_close_to_tell": 2}}, "all methods": {"on_each_member's_sign": {"agree": 3, "disagree": 0}, "on_each_pair's_order": {"agree": 1, "disagree": 0, "too_close_to_tell": 2}}, "HSE06-D3(BJ) against r²SCAN+rVV10": {"on_each_member's_sign": {"agree": 3, "disagree": 0}, "on_each_pair's_order": {"agree": 2, "disagree": 0, "too_close_to_tell": 1}, "mean_difference": 0.0467, "mean_absolute_difference_as_percent_of_the_mean_size": 4.2, "mean_absolute_difference_in_changes_between_members_as_percent_of_their_mean_size": 37.5}, "rev-vdW-DF2 against r²SCAN+rVV10": {"on_each_member's_sign": {"agree": 3, "disagree": 0}, "on_each_pair's_order": {"agree": 1, "disagree": 0, "too_close_to_tell": 2}, "mean_difference": -0.03, "mean_absolute_difference_as_percent_of_the_mean_size": 2.7, "mean_absolute_difference_in_changes_between_members_as_percent_of_their_mean_size": 62.5}, "RPBE against r²SCAN+rVV10": {"on_each_member's_sign": {"agree": 3, "disagree": 0}, "on_each_pair's_order": {"agree": 2, "disagree": 0, "too_close_to_tell": 1}, "mean_difference": -0.02, "mean_absolute_difference_as_percent_of_the_mean_size": 1.8, "mean_absolute_difference_in_changes_between_members_as_percent_of_their_mean_size": 37.5}}}, {"quantity": "the saddle's energy from the gas, in eV", "methods_and_checks": ["Plane-wave PAW DFT on slabs in VASP 6.6.1, with no zero-point terms. A learned potential proposed the structures, r²SCAN+rVV10 converged them, and any other method is a single point on those. This sort of step missed our check against measurements. Against 4 measured apparent activation energies, of silanes with silica's OH and of water with Al–CH₃, with zero-point terms added, r²SCAN+rVV10 was off by 0.27 eV on average (31% of their mean size), and too low in 2. On the same structures the error was 0.26 eV (30%) in HSE06-D3(BJ), 0.28 eV (33%) in rev-vdW-DF2, 0.48 eV (56%) in RPBE. Of 5 differences over 0.3 eV between those cases, r²SCAN+rVV10 had the right sign in 3, and was off by 0.45 eV (55%) on average. One reference was measured in supercritical CO₂, and one is our slope through two measured rates. No barrier of a metal precursor, or on a nitride, was checked. As a rough test of energies, one molecule's ligand exchanges in r²SCAN+rVV10 released this share of a whole cycle's measured heat, which includes the film's condensation: 72% for Al₂O₃. These checks, and any counts of repeated searches, are from calculations in our DFT code, another code. On our DFT code's structures for 81 cases, VASP's barriers and energies differed from that code's by a mean 0.016 eV in r²SCAN+rVV10 (1.4% of their mean size), by 0.009 eV or less in HSE06-D3(BJ) and RPBE (under 1%), and by 0.031 eV in rev-vdW-DF2 (3%). In the 38 quickest of 64 cases that were repeated whole, r²SCAN+rVV10's values differed by a median 0.013 eV (1%). But three of those searches ended with another path or site, and had values up to fourfold, or 1.5 eV, apart. RPBE has no dispersion term, so can put a state that dispersion binds, as it does a large adsorbed molecule, far too high. The methods' agreement is therefore also counted without it."], "members": [{"member": "AlMe₂(OiPr) monomer", "note": "Its own record lists a doubt.", "r²SCAN+rVV10": -0.03, "HSE06-D3(BJ)": 0.16, "rev-vdW-DF2": 0.12, "RPBE": 0.8}, {"member": "AlMe₂Cl monomer", "note": "Its own record lists a doubt.", "r²SCAN+rVV10": -0.1, "HSE06-D3(BJ)": 0.1, "rev-vdW-DF2": 0.06, "RPBE": 0.69}, {"member": "AlMe₃ monomer", "note": "Its own record lists a doubt.", "r²SCAN+rVV10": -0.01, "HSE06-D3(BJ)": 0.17, "rev-vdW-DF2": 0.09, "RPBE": 0.74}], "agreement": {"margin": 0.03, "all methods but RPBE": {"on_each_member's_sign": {"agree": 0, "disagree": 1, "too_close_to_tell": 2}, "on_each_pair's_order": {"agree": 1, "disagree": 0, "too_close_to_tell": 2}}, "all methods": {"on_each_member's_sign": {"agree": 0, "disagree": 1, "too_close_to_tell": 2}, "on_each_pair's_order": {"agree": 1, "disagree": 0, "too_close_to_tell": 2}}, "HSE06-D3(BJ) against r²SCAN+rVV10": {"on_each_member's_sign": {"agree": 0, "disagree": 1, "too_close_to_tell": 2}, "on_each_pair's_order": {"agree": 2, "disagree": 0, "too_close_to_tell": 1}, "mean_difference": 0.19, "mean_absolute_difference_as_percent_of_the_mean_size": 407.1, "mean_absolute_difference_in_changes_between_members_as_percent_of_their_mean_size": 22.2}, "rev-vdW-DF2 against r²SCAN+rVV10": {"on_each_member's_sign": {"agree": 0, "disagree": 1, "too_close_to_tell": 2}, "on_each_pair's_order": {"agree": 1, "disagree": 0, "too_close_to_tell": 2}, "mean_difference": 0.137, "mean_absolute_difference_as_percent_of_the_mean_size": 292.9, "mean_absolute_difference_in_changes_between_members_as_percent_of_their_mean_size": 66.7}, "RPBE against r²SCAN+rVV10": {"on_each_member's_sign": {"agree": 0, "disagree": 1, "too_close_to_tell": 2}, "on_each_pair's_order": {"agree": 2, "disagree": 0, "too_close_to_tell": 1}, "mean_difference": 0.79, "mean_absolute_difference_as_percent_of_the_mean_size": 1692.9, "mean_absolute_difference_in_changes_between_members_as_percent_of_their_mean_size": 88.9}}}, {"quantity": "the adsorption energy, in eV", "methods_and_checks": ["Plane-wave PAW DFT on slabs in VASP 6.6.1, with no zero-point terms. A learned potential proposed the structures, r²SCAN+rVV10 converged them, and any other method is a single point on those. This sort of step missed our check against measurements. Against 4 measured apparent activation energies, of silanes with silica's OH and of water with Al–CH₃, with zero-point terms added, r²SCAN+rVV10 was off by 0.27 eV on average (31% of their mean size), and too low in 2. On the same structures the error was 0.26 eV (30%) in HSE06-D3(BJ), 0.28 eV (33%) in rev-vdW-DF2, 0.48 eV (56%) in RPBE. Of 5 differences over 0.3 eV between those cases, r²SCAN+rVV10 had the right sign in 3, and was off by 0.45 eV (55%) on average. One reference was measured in supercritical CO₂, and one is our slope through two measured rates. No barrier of a metal precursor, or on a nitride, was checked. As a rough test of energies, one molecule's ligand exchanges in r²SCAN+rVV10 released this share of a whole cycle's measured heat, which includes the film's condensation: 72% for Al₂O₃. These checks, and any counts of repeated searches, are from calculations in our DFT code, another code. On our DFT code's structures for 81 cases, VASP's barriers and energies differed from that code's by a mean 0.016 eV in r²SCAN+rVV10 (1.4% of their mean size), by 0.009 eV or less in HSE06-D3(BJ) and RPBE (under 1%), and by 0.031 eV in rev-vdW-DF2 (3%). In the 38 quickest of 64 cases that were repeated whole, r²SCAN+rVV10's values differed by a median 0.013 eV (1%). But three of those searches ended with another path or site, and had values up to fourfold, or 1.5 eV, apart. RPBE has no dispersion term, so can put a state that dispersion binds, as it does a large adsorbed molecule, far too high. The methods' agreement is therefore also counted without it."], "members": [{"member": "AlMe₂(OiPr) monomer", "note": "Its own record lists a doubt.", "r²SCAN+rVV10": -1.16, "HSE06-D3(BJ)": -1.02, "rev-vdW-DF2": -0.98, "RPBE": -0.32}, {"member": "AlMe₂Cl monomer", "note": "Its own record lists a doubt.", "r²SCAN+rVV10": -1.16, "HSE06-D3(BJ)": -1.02, "rev-vdW-DF2": -0.98, "RPBE": -0.34}, {"member": "AlMe₃ monomer", "note": "Its own record lists a doubt.", "r²SCAN+rVV10": -1.14, "HSE06-D3(BJ)": -1.0, "rev-vdW-DF2": -0.98, "RPBE": -0.36}], "agreement": {"margin": 0.03, "all methods but RPBE": {"on_each_member's_sign": {"agree": 3, "disagree": 0}, "on_each_pair's_order": {"agree": 0, "disagree": 0, "too_close_to_tell": 3}}, "all methods": {"on_each_member's_sign": {"agree": 3, "disagree": 0}, "on_each_pair's_order": {"agree": 0, "disagree": 0, "too_close_to_tell": 3}}, "HSE06-D3(BJ) against r²SCAN+rVV10": {"on_each_member's_sign": {"agree": 3, "disagree": 0}, "on_each_pair's_order": {"agree": 0, "disagree": 0, "too_close_to_tell": 3}, "mean_difference": 0.14, "mean_absolute_difference_as_percent_of_the_mean_size": 12.1, "mean_absolute_difference_in_changes_between_members_as_percent_of_their_mean_size": null}, "rev-vdW-DF2 against r²SCAN+rVV10": {"on_each_member's_sign": {"agree": 3, "disagree": 0}, "on_each_pair's_order": {"agree": 0, "disagree": 0, "too_close_to_tell": 3}, "mean_difference": 0.173, "mean_absolute_difference_as_percent_of_the_mean_size": 15.0, "mean_absolute_difference_in_changes_between_members_as_percent_of_their_mean_size": null}, "RPBE against r²SCAN+rVV10": {"on_each_member's_sign": {"agree": 3, "disagree": 0}, "on_each_pair's_order": {"agree": 0, "disagree": 0, "too_close_to_tell": 3}, "mean_difference": 0.813, "mean_absolute_difference_as_percent_of_the_mean_size": 70.5, "mean_absolute_difference_in_changes_between_members_as_percent_of_their_mean_size": null}}}, {"quantity": "the reaction energy, in eV", "methods_and_checks": ["Plane-wave PAW DFT on slabs in VASP 6.6.1, with no zero-point terms. A learned potential proposed the structures, r²SCAN+rVV10 converged them, and any other method is a single point on those. This sort of step missed our check against measurements. Against 4 measured apparent activation energies, of silanes with silica's OH and of water with Al–CH₃, with zero-point terms added, r²SCAN+rVV10 was off by 0.27 eV on average (31% of their mean size), and too low in 2. On the same structures the error was 0.26 eV (30%) in HSE06-D3(BJ), 0.28 eV (33%) in rev-vdW-DF2, 0.48 eV (56%) in RPBE. Of 5 differences over 0.3 eV between those cases, r²SCAN+rVV10 had the right sign in 3, and was off by 0.45 eV (55%) on average. One reference was measured in supercritical CO₂, and one is our slope through two measured rates. No barrier of a metal precursor, or on a nitride, was checked. As a rough test of energies, one molecule's ligand exchanges in r²SCAN+rVV10 released this share of a whole cycle's measured heat, which includes the film's condensation: 72% for Al₂O₃. These checks, and any counts of repeated searches, are from calculations in our DFT code, another code. On our DFT code's structures for 81 cases, VASP's barriers and energies differed from that code's by a mean 0.016 eV in r²SCAN+rVV10 (1.4% of their mean size), by 0.009 eV or less in HSE06-D3(BJ) and RPBE (under 1%), and by 0.031 eV in rev-vdW-DF2 (3%). In the 38 quickest of 64 cases that were repeated whole, r²SCAN+rVV10's values differed by a median 0.013 eV (1%). But three of those searches ended with another path or site, and had values up to fourfold, or 1.5 eV, apart. RPBE has no dispersion term, so can put a state that dispersion binds, as it does a large adsorbed molecule, far too high. The methods' agreement is therefore also counted without it."], "members": [{"member": "AlMe₂(OiPr) monomer", "note": "Its own record lists a doubt.", "r²SCAN+rVV10": -1.62, "HSE06-D3(BJ)": -1.47, "rev-vdW-DF2": -1.51, "RPBE": -1.53}, {"member": "AlMe₂Cl monomer", "note": "Its own record lists a doubt.", "r²SCAN+rVV10": -2.05, "HSE06-D3(BJ)": -1.88, "rev-vdW-DF2": -1.89, "RPBE": -1.93}, {"member": "AlMe₃ monomer", "note": "Its own record lists a doubt.", "r²SCAN+rVV10": -2.58, "HSE06-D3(BJ)": -2.41, "rev-vdW-DF2": -2.47, "RPBE": -2.55}], "agreement": {"margin": 0.03, "all methods but RPBE": {"on_each_member's_sign": {"agree": 3, "disagree": 0}, "on_each_pair's_order": {"agree": 3, "disagree": 0}}, "all methods": {"on_each_member's_sign": {"agree": 3, "disagree": 0}, "on_each_pair's_order": {"agree": 3, "disagree": 0}}, "HSE06-D3(BJ) against r²SCAN+rVV10": {"on_each_member's_sign": {"agree": 3, "disagree": 0}, "on_each_pair's_order": {"agree": 3, "disagree": 0}, "mean_difference": 0.163, "mean_absolute_difference_as_percent_of_the_mean_size": 7.8, "mean_absolute_difference_in_changes_between_members_as_percent_of_their_mean_size": 2.1}, "rev-vdW-DF2 against r²SCAN+rVV10": {"on_each_member's_sign": {"agree": 3, "disagree": 0}, "on_each_pair's_order": {"agree": 3, "disagree": 0}, "mean_difference": 0.127, "mean_absolute_difference_as_percent_of_the_mean_size": 6.1, "mean_absolute_difference_in_changes_between_members_as_percent_of_their_mean_size": 5.2}, "RPBE against r²SCAN+rVV10": {"on_each_member's_sign": {"agree": 3, "disagree": 0}, "on_each_pair's_order": {"agree": 3, "disagree": 0}, "mean_difference": 0.08, "mean_absolute_difference_as_percent_of_the_mean_size": 3.8, "mean_absolute_difference_in_changes_between_members_as_percent_of_their_mean_size": 9.4}}}]}